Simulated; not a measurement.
{"fragment": "O2", "formula": "O2", "face": "Ir(111)", "about": "Part of a network of reactions for the thermal atomic layer deposition of Ir on itself. The slab was cut from the crystal at rev-vdW-DF2's lattice (a = 3.859 Å), and is 11.1 Å thick, with its lowest 67% of atoms held. In rev-vdW-DF2's tests of this slab with Cl, CO and an adatom, a finer k-mesh than the energies' moved an energy of adsorption by up to 0.02 eV (1.0%), a wider cell (where the site was the same) by 0.05 eV (2.3%), and more held layers by 0.06 eV (2.9%), where the percentages are of those energies' mean size.", "method": "Plane-wave PAW DFT. rev-vdW-DF2 made the structures and vibrations, from starts that learned potentials proposed, and r²SCAN+rVV10, optB88-vdW and RPBE are single points on those structures. optB88-vdW is close kin to rev-vdW-DF2, so their agreement shows little, and RPBE has no dispersion, so it binds large fragments too weakly. A star marks what is adsorbed. Each fragment is alone in its cell on a clean face, where a film that grows is crowded and rough. Energies are electronic, with no zero-point energy unless they say so. The slab is Ir96, with its lowest 64 atoms held, in a cell of 1.03 nm² by 25 Å, with a dipole correction. Its k-mesh is 2×2 shifted for structures and 3×3 shifted for energies, which are extrapolated from a Gaussian smearing of 0.2 eV. Each energy had a search for lower electronic states. rev-vdW-DF2's also tested for a magnet, and the other methods have spin only where it found one. Free molecules and solids were relaxed in rev-vdW-DF2 too, in cells and meshes of their own, and each method has one cutoff for them and the slab. Atoms count as bonded within 1.22 times the sum of their covalent radii plus 0.1 Å, and hollows of different stacking aren't told apart. Wavenumbers are with the slab held still, so by the reduced mass the stretch of a bond to one of its atoms is too low, by up to about half where that atom is much the lighter.", "search": "The learned potential PET-MAD relaxed 40 starts, which were made by bringing the free molecule down onto the face, and as that could put its centre on the slab, 24 more that were docked. It then tried 16 changes to the lowest. Another learned potential relaxed 48 more starts. DFT relaxed 2 of the proposed structures.", "known_errors": ["Against 9 binding energies of H, O and small molecules on Ru, Rh and Ir, derived from measurements, the mean absolute error was 0.33 eV (29% of the mean size) in rev-vdW-DF2, 0.49 (43%) in r²SCAN+rVV10, 0.33 (29%) in optB88-vdW and 0.29 (25%) in RPBE. In rev-vdW-DF2, all of them were too strong. RPBE's error is mostly that of NH₃ and two alkanes, which it binds too weakly or not at all. In rev-vdW-DF2, 7 differences between them of over 0.2 eV (0.61 on average) were 25% off, and 100% had the right sign. So rev-vdW-DF2 missed our pass mark (0.2 eV and 25%, with differences under 50% off and 85% right in sign). Trends between faces are barely tested. No measured case had a halogen, a precursor or a large ligand, or was on Mo or a compound.", "A random 75 early fragments were searched again, about three times as hard and from another seed. In rev-vdW-DF2 that found a state over 0.1 eV lower (3% of a mean formation energy) in 6 of them, by at most 0.8 eV. The larger ones among them had had about 50 to 65 starts on PET-MAD, where later ones have 112."], "first_starts_that_became_something_else_on_PET-MAD": {"2 O*": 1}, "adsorption_energy_eV": {"reaction": "O2(g) → O2*", "unpaired_electrons_in_the_gas": 2, "rev-vdW-DF2": -1.59, "r²SCAN+rVV10": -1.55, "optB88-vdW": -1.61, "RPBE": -0.87, "range": "0.74 eV, 53% of their mean size (0.06 eV without RPBE)", "signs": "agree"}, "formation_energy_eV": {"reaction": "2 H2O(g) → O2* + 2 H2(g)", "rev-vdW-DF2": 3.26, "r²SCAN+rVV10": 3.42, "optB88-vdW": 3.16, "RPBE": 3.85, "range": "0.69 eV, 20% of their mean size (0.26 eV without RPBE)", "signs": "agree"}, "desorption": {"about": "Whole, by detailed balance with an ideal gas, assuming that every collision sticks with no barrier, on 15 sites a nm². It may react sooner. The adsorbate's atoms vibrate harmonically on a rigid slab, with imaginary modes and those under 50 cm⁻¹ raised to that, which understates the entropy of what is loosely bound.", "°C": [200, 300, 400], "rev-vdW-DF2_zero_point_change_on_adsorbing_eV": 0.05, "free_energy_of_adsorption_at_10_Pa_eV": {"rev-vdW-DF2": [-0.36, -0.11, 0.14], "r²SCAN+rVV10": [-0.31, -0.06, 0.18], "optB88-vdW": [-0.38, -0.12, 0.12], "RPBE": [0.36, 0.61, 0.86]}, "log10_rate_constant_per_s": {"rev-vdW-DF2": [0.3, 3.1, 5.1], "r²SCAN+rVV10": [0.8, 3.6, 5.5], "optB88-vdW": [0.2, 3.0, 5.0], "RPBE": [8.0, 9.5, 10.5], "range": [7.8, 6.5, 5.5], "range_without_RPBE": [0.6, 0.6, 0.5]}}, "in_rev-vdW-DF2": {"bonded": "O to 1 Ir (×2)", "bonds_to_the_slab_Å": {"O1–Ir(s)": [1.97], "O2–Ir(s)": [1.97]}, "own_bonds_Å": {"O1–O2": 1.4}, "bader_charge_e": -0.66, "bader_charges_e": {"O1": -0.33, "O2": -0.33}, "work_function_eV": {"clean": 5.75, "with_it": 5.93}, "d_band_centre_of_the_bonded_atoms_when_clean_eV": -2.13, "largest_move_of_a_slab_atom_Å": 0.12, "wavenumbers_cm-1": "130 219 263 452 577 713", "poses_and_their_eV_above_it_on_the_structures_mesh": [["O to 1 Ir (×2)", 0.0], ["O to 1 Ir; O to 2 Ir", 0.11]], "structure_Å": "O1 0.00 0.00 1.97; O2 0.69 -1.22 1.97; Ir(s) -0.32 0.57 0.11; Ir(s) 1.03 -1.77 0.11"}, "run_times": ["a search for a fragment's poses with the learned potential PET-MAD (98 atoms): 191 s on 16 vCPUs (AMD EPYC).", "relaxations with a learned potential, and not DFT (98 atoms): 4 s on one shared H100.", "rev-vdW-DF2 relaxation of a slab, 3 runs (96 to 98 atoms): 58 to 183 s each on 16 vCPUs (AMD EPYC).", "rev-vdW-DF2 single point on a slab, with a search for lower electronic states, 3 runs (96 to 98 atoms): 31 to 459 s each on 16 vCPUs (AMD EPYC).", "r²SCAN+rVV10 single point on a slab, with a search for lower electronic states, 2 runs (96 to 98 atoms): 197 to 200 s each on 16 vCPUs (AMD EPYC).", "optB88-vdW single point on a slab, with a search for lower electronic states, 2 runs (96 to 98 atoms): 49 to 56 s each on 16 vCPUs (AMD EPYC).", "RPBE single point on a slab, with a search for lower electronic states, 2 runs (96 to 98 atoms): 42 to 59 s each on 16 vCPUs (AMD EPYC).", "rev-vdW-DF2 force constants of an adsorbate by finite differences in the DFT code (98 atoms): 253 s on 16 vCPUs (AMD EPYC)."]}